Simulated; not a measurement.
{"title": "On NiCl₂(10-14) with one added NiCl₂ unit, one Ni atom takes 1 Me₂amd in exchange for the surface's halide", "sort": "ligand exchange", "process": "A model of a step in thermal atomic layer etching. Materials and reagents are varied systematically, so this pair needn't be a known or workable etch.", "surface": "NiCl₂(10-14) with one added NiCl₂ unit. The reacting atom is the added Ni. As prepared it has 4 Cl as neighbours, of which 1 Cl is terminal. But the starting surface here is a rebuilt form that a search found, 0.07 eV below the prepared one in r²SCAN+rVV10, in which the Ni atom has moved 2.9 Å and has 4 Cl as neighbours.", "notation": "Each energy is that of its equation's right side less the left, so it's negative where energy is released. What isn't in square brackets is a gas. Me₂amd is N,N'-dimethylacetamidinate.", "series": [{"series": "On chlorides, heavier halides and chlorinated surfaces, a metal atom takes 1 Me₂amd in exchange for the surface's halide", "what_changes": "the surface", "here": "NiCl₂(10-14) with one added NiCl₂ unit"}, {"series": "On NiCl₂(10-14) with one added NiCl₂ unit, one Ni atom takes 1 of an anionic ligand in exchange for the surface's halide", "what_changes": "the ligand", "here": "Me₂amd"}, {"series": "On NiCl₂(10-14) with one added NiCl₂ unit, one Ni atom takes one Me₂amd after another", "what_changes": "their number", "here": 1}], "method": {"slab": "The slab was cut from the crystal, at r²SCAN+rVV10's lattice, as a stoichiometric and nonpolar one whose ending the learned potential PET-MAD chose. Both its sides were relaxed in r²SCAN+rVV10 before its lowest atoms were held. One formula unit was then put on top, in the lowest place that the potential found, as a model of a rough surface. Its ions start in high spin, all parallel. The searches for lower electronic states keep that order, and no Hubbard U is used. For this record DFT relaxed all but the 18 held atoms of the slab's 75 (Ni₂₅Cl₅₀), in a periodic cell of 12.48 by 12.48 Å at 112° (1.44 nm²) that is 30 Å high.", "dft": "Plane-wave PAW DFT in our DFT code, with a cutoff of 570 eV (around which the plane waves fade out), the Γ point alone, Gaussian smearing of 0.02 eV and a dipole correction. Each gas is one molecule in a box, at the same cutoff. Structures were converged on r²SCAN+rVV10's own forces, to 0.03 eV/Å unless a doubt says otherwise, by our optimiser, in which a learned potential only chooses the next point. Each energy is then a single point with a search for lower electronic states, magnetic ones included. The values in HSE06-D3(BJ), rev-vdW-DF2, RPBE and ωB97M-V are such single points on r²SCAN+rVV10's structures, and not those methods' own minima or saddles. RPBE has no dispersion term, so can put a state that dispersion binds, as it does a large adsorbed molecule, far too high.", "search": "Each changed surface was searched with the potential PET-MAD-S 1.6, learned from r²SCAN without spin, with D3(BJ) added, in 288 to 480 relaxations from random starts, short hot dynamics, ligands placed anew and hops of anions. That potential was shown Mg in place of Ni, and Zn for the reacting atom, and in a second search Ni itself there, for low spin. The lowest forms were then annealed and ranked again by a second learned potential, for further starts. Only forms in which every ligand is whole and bonded to the reacting atom, and no other metal atom has moved by over 1.6 Å, were counted. Those counts include a deeper search, from new starts and with more moves of anions, for the surface without its Ni atom and 2 Cl. The vacancy was also searched without the limit on moves, which gained 0.1 eV at most. More starts were then made from these states' forms and their relatives' (with other ligands, or more or fewer, on this slab or a like one), and most were first relaxed and ranked with a second learned potential. Such a start led DFT to the given form of [the starting surface]. This record's counts and times leave out that ranking, and the starts that weren't kept. Molecules' shapes and spins were searched with the learned potential OrbMol-v2. DFT relaxed the lowest one or few of each, and its own lowest is given. A lower form may exist.", "crystal": "The bulk crystal is NiCl₂ in the space group R-3m, relaxed in r²SCAN+rVV10, with a 7×7×7 mesh of k-points. It starts as a ferromagnet, and its largest moment in μB ends at 1.7 in HSE06-D3(BJ), 1.5 in RPBE, 1.4 in rev-vdW-DF2, 1.6 in r²SCAN+rVV10 and 1.7 in ωB97M-V."}, "known_errors": ["This sort missed our check against the temperatures at which chlorosilanes and TiCl₄ begin to etch fluoride powders, which tests only an order. Over 17 cases, the energy of an atom's whole removal from one flat face in r²SCAN+rVV10 put 28 of 38 like pairs (74%) in the measured order, where the mark was 75% and chance gives 50%. Those cases rest on seven slabs, and no other ligand or sort of surface was tested.", "A search with twice the effort and another seed led DFT to a form of one of the changed surfaces over 0.1 eV lower in 11 of 46 repeated cases (by up to 1.33 eV). Those repeats were made without any deeper search. On halides, slabs with 1.5 to 2.1 times the atoms changed 12 cases' energies by 0.076 eV on average (2.1% of their mean size), and by at most 0.22. VASP, on the same structures and where it found the same total moments, changed 26 cases' energies by 0.035 eV on average (1.3% of their mean size), and by at most 0.18. A finer k-mesh changed 24 cases' energies by 0.007 eV on average (0.2% of their mean size), and by at most 0.08.", "With two or more ligands on the atom, one search alone can miss a far lower form. ", "Molecules and crystals passed our check of the changes between like cases, against measured or tabulated enthalpies, which include the vibrations that these energies lack. r²SCAN+rVV10's mean errors, with their shares of the enthalpies' mean size, were 0.17 eV (5%) for 19 sublimations of halides, 0.10 eV (9%) for 13 gaseous dimers and adducts, 0.31 eV (33%) for 9 gas reactions that each exchange two to four F for Cl (half of it from InF₃ alone) and 0.33 eV (35%) for 4 reactions that form gaseous acetylacetonates. In the first two groups its values mostly lie above the enthalpies. On r²SCAN+rVV10's structures the four shares were 4, 8, 50 and 52% in HSE06-D3(BJ); 11, 10, 39 and 46% in rev-vdW-DF2; 43, 42, 41 and 53% in RPBE; 4, 5, 35 and 24% in ωB97M-V.", "Energies are electronic ones, extrapolated to no smearing, with no zero-point, thermal or entropy terms and no spin–orbit coupling. They hold for this slab and coverage, and the slab's size wasn't varied for this case.", "These are differences between minima. No barrier was calculated, nor any decomposition of the ligands, and each gas is the one written molecule, though some would condense or form larger ones."], "values": [{"quantity": "energy to take up the last ligand from its acid", "definition": "[the starting surface] + H(Me₂amd) → [the surface with 1 Me₂amd on its Ni atom and 1 Cl fewer] + HCl", "eV": {"r²SCAN+rVV10": -0.71, "HSE06-D3(BJ)": -0.63, "rev-vdW-DF2": -0.78, "RPBE": 0.03, "ωB97M-V": -0.75}, "agreement": "The 4 methods with dispersion agree on the sign, and span 0.15 eV, or 21% of r²SCAN+rVV10's value."}, {"quantity": "energy for the atom to leave with its ligands", "definition": "[the surface with 1 Me₂amd on its Ni atom and 1 Cl fewer] → [the surface without its Ni atom and 2 Cl] + NiCl(Me₂amd)", "eV": {"r²SCAN+rVV10": 2.31, "HSE06-D3(BJ)": 2.18, "rev-vdW-DF2": 1.9, "RPBE": 0.34, "ωB97M-V": 2.36}, "agreement": "The 4 methods with dispersion agree on the sign, and span 0.46 eV, or 20% of r²SCAN+rVV10's value. RPBE, without dispersion, has the same sign as r²SCAN+rVV10."}, {"quantity": "energy for the atom to leave as its plain halide", "definition": "[the starting surface] → [the surface without its Ni atom and 2 Cl] + NiCl₂", "eV": {"r²SCAN+rVV10": 1.54, "HSE06-D3(BJ)": 1.44, "rev-vdW-DF2": 1.03, "ωB97M-V": 1.49}}, {"quantity": "energy of the whole removal from this site", "definition": "[the starting surface] + H(Me₂amd) → [the surface without its Ni atom and 2 Cl] + NiCl(Me₂amd) + HCl", "eV": {"r²SCAN+rVV10": 1.6, "HSE06-D3(BJ)": 1.54, "rev-vdW-DF2": 1.12, "ωB97M-V": 1.61}}, {"quantity": "energy of the whole removal from the bulk crystal", "definition": "[one Ni atom's share of the bulk crystal] + H(Me₂amd) → NiCl(Me₂amd) + HCl", "eV": {"r²SCAN+rVV10": 2.67, "HSE06-D3(BJ)": 2.66, "rev-vdW-DF2": 2.12, "RPBE": 1.12, "ωB97M-V": 2.74}, "agreement": "The 4 methods with dispersion agree on the sign, and span 0.62 eV, or 23% of r²SCAN+rVV10's value. RPBE, without dispersion, has the same sign as r²SCAN+rVV10."}], "notes": ["In rev-vdW-DF2 a slab has next to no gap where r²SCAN+rVV10 gives it one, so those values are less sure.", "RPBE's values are less sure, since the program warned of the starting surface (lower energy magnetic state)."], "states": {"about": "All of these are r²SCAN+rVV10's, unless a key names another method. An atom's number is its place in the cell, and a bonded neighbour is any atom within about 1.3 times the sum of the covalent radii. Atoms' moments are Hirshfeld's. A slab's gap and edges are those of the whole thin slab at its k-points, surface states and underside included, so they aren't the material's own. Where a molecule has no bound empty level, its LUMO is a state of its box. The dipole is the whole cell's, and is positive where its positive end is on top. Numbers differ from state to state. Positions are those of the reacting atom, its ligands and their bonded neighbours, or of the atoms around a vacancy, with the vacuum along +z.", "each": [{"state": "the starting surface", "formula": "Ni₂₅Cl₅₀", "other_starts_relaxed_by_dft_lie_higher_by_eV": [0.07], "bonded_neighbours_Å": {"Ni73": "Cl74 2.17, Cl75 2.17, Cl66 2.31, Cl57 2.39"}, "bonds_that_tie_it_to_the_surface_Å": {"Ni73": [2.17, 2.17, 2.31, 2.39]}, "bader_charges_e": {"Ni73": 1.08}, "moments_muB": {"cell": 50.0, "Ni73": 1.66, "sizes on the other Ni": "1.59 to 1.62"}, "gap_eV": {"r²SCAN+rVV10": 1.29, "HSE06-D3(BJ)": 3.14}, "band_edges_from_the_vacuum_eV": {"r²SCAN+rVV10": {"highest_filled": -6.88, "lowest_empty": -5.59}, "HSE06-D3(BJ)": {"highest_filled": -7.68, "lowest_empty": -4.53}}, "dipole_e_Å": -0.1, "positions_Å": "Cl57 4.58 16.04 13.82; Cl66 2.78 13.38 14.08; Ni73 3.72 14.78 15.66; Cl74 5.49 13.60 16.13; Cl75 1.97 15.98 16.12"}, {"state": "the surface with 1 Me₂amd on its Ni atom and 1 Cl fewer", "formula": "Ni₂₅C₄H₉N₂Cl₄₉", "other_starts_relaxed_by_dft_lie_higher_by_eV": [0.0, 0.35, 0.35, 0.37, 0.67, 0.77], "bonded_neighbours_Å": {"Ni72": "N79 1.95, N75 2.03, Cl74 2.19, Cl73 2.29"}, "bonds_that_tie_it_to_the_surface_Å": {"Ni72": [2.19, 2.29]}, "ligands'_bonds_to_metal_atoms_Å": ["Me₂amd: N75–Ni22 2.08, N75–Ni72 2.03, N79–Ni72 1.95"], "rise_from_its_starting_place_Å": 0.31, "bader_charges_e": {"Ni72": 1.07, "N75": -1.17, "N79": -1.29, "sum over the ligands": -0.34}, "moments_muB": {"cell": 50.0, "Ni72": 1.6, "N75": 0.18, "sizes on the other Ni": "1.59 to 1.62"}, "gap_eV": {"r²SCAN+rVV10": 1.51, "HSE06-D3(BJ)": 3.33}, "band_edges_from_the_vacuum_eV": {"r²SCAN+rVV10": {"highest_filled": -5.59, "lowest_empty": -4.08}, "HSE06-D3(BJ)": {"highest_filled": -6.34, "lowest_empty": -3.01}}, "dipole_e_Å": 0.83, "positions_Å": "Ni22 2.11 15.62 13.73; Ni72 2.88 13.77 15.97; Cl73 2.68 13.22 13.76; Cl74 5.07 13.63 16.10; N75 2.21 15.68 15.81; C76 2.85 16.86 16.39; C77 1.04 15.25 16.40; C78 -0.05 16.18 16.85; N79 1.02 13.96 16.53; C80 -0.16 13.21 16.89; H81 3.77 17.07 15.85; H82 2.21 17.75 16.31; H83 3.09 16.69 17.44; H84 -0.03 16.29 17.94; H85 -1.02 15.79 16.55; H86 0.08 17.17 16.41; H87 -0.87 13.20 16.05; H88 0.12 12.19 17.12; H89 -0.67 13.64 17.76"}, {"state": "H(Me₂amd)", "formula": "C₄H₁₀N₂", "other_starts_relaxed_by_dft_lie_higher_by_eV": [0.05], "bonded_neighbours_Å": {"H1": "N2 1.00"}, "bader_charges_e": {"H1": 0.39, "N6": -1.24}}, {"state": "HCl", "formula": "HCl", "bonded_neighbours_Å": {"H1": "Cl2 1.28"}, "bader_charges_e": {"H1": 0.29, "Cl2": -0.29}}, {"state": "the surface without its Ni atom and 2 Cl", "formula": "Ni₂₄Cl₄₈", "other_starts_relaxed_by_dft_lie_higher_by_eV": [0.0], "bonded_neighbours_Å": {"Cl57": "Ni16 2.41, Ni22 2.41, Ni23 2.41", "Cl65": "Ni22 2.30, Ni23 2.30", "Ni22": "Cl64 2.30, Cl65 2.30, Cl46 2.32, Cl55 2.41, Cl57 2.41", "Ni23": "Cl60 2.30, Cl65 2.30, Cl48 2.32, Cl72 2.41, Cl57 2.41", "Cl72": "Ni19 2.41, Ni23 2.41, Ni24 2.41", "Ni24": "Cl60 2.30, Cl61 2.30, Cl58 2.32, Cl72 2.41, Cl59 2.41", "Ni19": "Cl53 2.38, Cl50 2.39, Cl51 2.39, Cl58 2.39, Cl48 2.39, Cl72 2.41"}, "moments_muB": {"cell": 48.0, "sizes on the other Ni": "1.59 to 1.62"}, "gap_eV": {"r²SCAN+rVV10": 1.77, "HSE06-D3(BJ)": 3.66}, "dipole_e_Å": -0.01, "positions_Å": "Ni19 12.09 2.51 11.15; Ni22 6.80 3.92 13.48; Ni23 9.66 1.99 13.48; Ni24 12.52 0.06 13.48; Cl57 9.17 4.35 13.55; Cl65 7.41 1.73 13.86; Cl72 12.03 2.42 13.55"}, {"state": "NiCl(Me₂amd)", "formula": "NiC₄H₉N₂Cl", "other_starts_relaxed_by_dft_lie_higher_by_eV": [0.41], "bonded_neighbours_Å": {"Ni1": "N3 1.88, N7 2.02, Cl2 2.09"}, "bader_charges_e": {"Ni1": 1.01, "Cl2": -0.63, "N3": -1.23, "N7": -1.28}, "moments_muB": {"molecule": 2.0, "Ni1": 1.53, "N7": 0.14}, "homo_lumo_gap_eV": {"r²SCAN+rVV10": 1.52, "HSE06-D3(BJ)": 3.02}, "positions_Å": "Ni1 10.25 9.77 8.75; Cl2 11.93 10.88 9.30; N3 9.05 8.39 8.31; C4 8.91 6.97 8.15; C5 8.03 9.25 8.06; C6 6.68 8.81 7.62; N7 8.42 10.48 8.27; C8 7.60 11.65 8.10; H9 9.85 6.49 8.40; H10 8.66 6.69 7.12; H11 8.13 6.56 8.80; H12 6.24 8.14 8.37; H13 6.01 9.65 7.47; H14 6.75 8.24 6.69; H15 6.74 11.65 8.79; H16 7.22 11.74 7.08; H17 8.20 12.53 8.32"}, {"state": "NiCl₂", "formula": "NiCl₂", "bonded_neighbours_Å": {"Ni1": "Cl3 2.04, Cl2 2.04"}, "bader_charges_e": {"Ni1": 0.99, "Cl3": -0.49}, "moments_muB": {"molecule": 2.0, "Ni1": 1.55, "Cl2": 0.22, "Cl3": 0.22}}]}, "run_times": ["r²SCAN+rVV10 relaxation in our DFT code, with the learned potential PET-MAD choosing the steps, 12 runs (72 to 89 atoms): 136 to 1,715 s each on 16 vCPUs (AMD EPYC, Intel Xeon, Intel Xeon 6975P-C).", "r²SCAN+rVV10 single point in our DFT code, with a search for lower electronic states, 12 runs (72 to 89 atoms): 109 to 950 s each on 16 vCPUs (AMD EPYC, AMD EPYC 9755, Intel Xeon, Intel Xeon 6975P-C).", "search for low forms with the learned potential PET-MAD and D3(BJ), 6 runs (72 to 89 atoms): 688 to 1,167 s each on 16 vCPUs (AMD EPYC, Intel Xeon).", "search for low forms with the learned potential PET-MAD and D3(BJ) (75 atoms): 799 s on 32 vCPUs (AMD EPYC).", "rev-vdW-DF2 single point in our DFT code, with a search for lower electronic states, 3 runs (72 to 89 atoms): 93 to 314 s each on 16 vCPUs (AMD EPYC, AMD EPYC 9755).", "RPBE single point in our DFT code, with a search for lower electronic states, 3 runs (72 to 89 atoms): 63 to 137 s each on 16 vCPUs (AMD EPYC, AMD EPYC 9755, Intel Xeon).", "HSE06-D3(BJ) single point in our DFT code, with a search for lower electronic states (75 atoms): 23 s on one H100.", "ωB97M-V single point in our DFT code, with a search for lower electronic states (75 atoms): 65 s on one H100.", "anneals by molecular dynamics, and relaxations with a learned potential, and not DFT, 3 runs (72 to 89 atoms): 84 to 115 s each on one shared H100.", "HSE06-D3(BJ) single point in our DFT code, with a search for lower electronic states (89 atoms): 728 s on 16 vCPUs (Intel Xeon).", "ωB97M-V single point in our DFT code, with a search for lower electronic states (89 atoms): 2,684 s on 16 vCPUs (Intel Xeon 6975P-C).", "search for a molecule's low forms with the learned potential OrbMol-v2, 4 runs (2 to 17 atoms): 9 to 100 s each on 8 vCPUs (AMD EPYC, Intel Xeon).", "r²SCAN+rVV10 relaxation of a molecule in our DFT code, with the learned potential OrbMol-v2 choosing the steps, 6 runs (2 to 17 atoms): 13 to 298 s each on 16 vCPUs (AMD EPYC, Intel Xeon).", "r²SCAN+rVV10 single point of a molecule in our DFT code, with a search for lower electronic states, 5 runs (2 to 17 atoms): 37 to 327 s each on 8 vCPUs (AMD EPYC).", "rev-vdW-DF2 single point of a molecule in our DFT code, with a search for lower electronic states, 3 runs (2 to 16 atoms): 21 to 54 s each on 8 vCPUs (AMD EPYC).", "RPBE single point of a molecule in our DFT code, with a search for lower electronic states, 3 runs (2 to 16 atoms): 9 to 29 s each on 8 vCPUs (AMD EPYC).", "HSE06-D3(BJ) single point of a molecule in our DFT code, with a search for lower electronic states (16 atoms): 27 s on 16 vCPUs (AMD EPYC).", "ωB97M-V single point of a molecule in our DFT code, with a search for lower electronic states (16 atoms): 129 s on 16 vCPUs (AMD EPYC).", "HSE06-D3(BJ) single point of a molecule in our DFT code, with a search for lower electronic states (2 atoms): 17 s on 8 vCPUs (AMD EPYC).", "ωB97M-V single point of a molecule in our DFT code, with a search for lower electronic states (2 atoms): 60 s on 8 vCPUs (AMD EPYC).", "HSE06-D3(BJ) single point in our DFT code, with a search for lower electronic states (72 atoms): 20 s on one H200.", "ωB97M-V single point in our DFT code, with a search for lower electronic states (72 atoms): 67 s on one H200.", "r²SCAN+rVV10 single point of a molecule in our DFT code, with a search for lower electronic states (17 atoms): 127 s on 16 vCPUs (AMD EPYC).", "rev-vdW-DF2 single point of a molecule in our DFT code, with a search for lower electronic states (17 atoms): 37 s on 16 vCPUs (AMD EPYC).", "RPBE single point of a molecule in our DFT code, with a search for lower electronic states (17 atoms): 23 s on 16 vCPUs (AMD EPYC).", "HSE06-D3(BJ) single point of a molecule in our DFT code, with a search for lower electronic states, 2 runs (3 to 17 atoms): 13 to 14 s each on one H200.", "ωB97M-V single point of a molecule in our DFT code, with a search for lower electronic states, 2 runs (3 to 17 atoms): 22 to 35 s each on one H200.", "r²SCAN+rVV10 single point of the bulk crystal in our DFT code, with a search for lower electronic states (3 atoms): 4 s on 16 vCPUs (AMD EPYC).", "rev-vdW-DF2 single point of the bulk crystal in our DFT code, with a search for lower electronic states (3 atoms): 5 s on 16 vCPUs (AMD EPYC).", "RPBE single point of the bulk crystal in our DFT code, with a search for lower electronic states (3 atoms): 4 s on 16 vCPUs (AMD EPYC).", "HSE06-D3(BJ) single point of the bulk crystal in our DFT code, with a search for lower electronic states (3 atoms): 46 s on 16 vCPUs (AMD EPYC).", "ωB97M-V single point of the bulk crystal in our DFT code, with a search for lower electronic states (3 atoms): 14 s on one H200."]}